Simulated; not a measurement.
{"formula": "TlCr3O8", "space_group": "C2/m", "property": "orbital make-up of the electronic states", "method": {"name": "r²SCAN+U (U = 1 eV on Cr), with Löwdin's projections of the states", "program": "our DFT code", "known_error": "In our tests on eleven compounds of Cr to Ni, VASP's U, which acts on other orbitals than our DFT code's, gave the d states 1 to 9 points more of the valence edge, in one made the lowest empty state another band's, and moved the d states' centre up by up to 0.4 eV and the anion's p down by up to 0.6 in the five where those were compared, while another choice of orbitals often changes a share by 10 to 60% of itself."}, "notes": ["Our DFT code projects the states on free atoms' orbitals, made orthogonal by Löwdin's method, and our own script averages over energy, so counts and shares are approximate.", "A shell's centre is the mean energy of the middle 80% of its filled states, over all its element's atoms, and its marks are the means around their 10% and 90% points. Its count includes its share of the bonds, so a formally empty shell has one too.", "What a shell has below the lowest energy that is counted, as in the 2s bands of N, O and F, is left out, so its count can be short.", "Energies are from the valence-band top, and states are counted down to −12 eV, or −17 for Tl 6s. A shell may have gaps between its marks, so its centre is a mean and needn't be a level. Weight in a distant band can pull a mark far out, and the centre too.", "The U lowers the filled states of the shell that it acts on and raises the empty ones, so these figures depend on its size.", "The shares of the highest filled and the lowest empty state are means over any states that are degenerate with them. Those within 0.3 eV can differ, since a flatter band nearby can outweigh that state.", "The rest of the states lies in shells that aren't named, such as most elements' outer s, or in no orbital, as between the atoms. Most metals' empty p shells aren't projected on, so their neighbours' counts and shares take in part of that weight.", "These states are calculated without spin–orbit coupling, which would split Tl 6p.", "The remaining notes are on the crystal's structure and ground state.", "In our tests on oxides, the gap in r²SCAN with a U missed measured ones by 0.5 eV on average, and was about as often too wide as too narrow.", "r²SCAN+U can choose the wrong magnetic order, or give one to a crystal that really has none."], "structure": {"cell": {"a": 8.621, "b": 5.455, "c": 7.803, "beta": 95.6}, "sites": [["Tl", "2a", 0, 0, 0], ["Cr", "2c", 0, 0, 0.5], ["Cr", "4i", 0.3749, 0, 0.7005], ["O", "4i", 0.2243, 0, 0.5558], ["O", "4i", 0.3235, 0, 0.892], ["O", "8j", 0.0182, 0.249, 0.3228]], "relaxed_in": "r²SCAN+U (U = 1 eV on Cr)", "starting_structure": "a calculated one from the Materials Project"}, "values": {"filled_shells": {"Tl 6s": {"electrons_per_atom": 1.9, "centre_eV": -2.34, "lower_mark_eV": -5.2, "upper_mark_eV": -0.8}, "Tl 6p": {"electrons_per_atom": 0.4, "centre_eV": -3.39, "lower_mark_eV": -5.1, "upper_mark_eV": -1.2}, "Cr 3d": {"electrons_per_atom": 3.9, "centre_eV": -3.84, "lower_mark_eV": -5.4, "upper_mark_eV": -0.5}, "O 2p": {"electrons_per_atom": 4.7, "centre_eV": -3.08, "lower_mark_eV": -5.2, "upper_mark_eV": -1.1}}, "shares_within_0.3_eV_of_the_valence_band_top_percent": {"Cr 3d": 54, "O 2p": 41, "Tl 6s": 2, "Tl 6p": 1, "the rest": 3}, "shares_within_0.3_eV_of_the_conduction_band_bottom_percent": {"Cr 3d": 63, "O 2p": 29, "Tl 6p": 2, "the rest": 5}, "shares_of_the_highest_filled_state_percent": {"Cr 3d": 48, "O 2p": 45, "Tl 6s": 4, "the rest": 3}, "shares_of_the_lowest_empty_state_percent": {"Cr 3d": 71, "O 2p": 22, "Tl 6p": 3, "the rest": 4}}, "ground_state": {"method": "r²SCAN+U", "program": "our DFT code", "energy_above_hull_meV_per_atom": 0, "magnetic_order": "antiferromagnetic"}, "run_times": {"this_property": ["Our DFT code, r²SCAN+U single point with density of states (24 atoms, 60 k-points, 462-point k-mesh for the density of states, spin-polarised): 2.8 min on 16 vCPUs (Intel Xeon)."]}}